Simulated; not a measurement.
{"formula": "Y3Ni4In7", "space_group": "C2/m", "property": "optical response and colour of a metal", "method": {"name": "r²SCAN", "program": "dft", "known_error": "In our tests on 21 metals, its reflectance near 633 nm missed the measured one by 4 percentage points in the median, but by 19 to 28 in copper, TiN and AuAl₂, and in an earlier test by 38 in VN."}, "notes": ["The spectrum is that of independent particles, without local fields or spin–orbit coupling. The free electrons' damping isn't calculated, but taken as 0.1 eV. The transitions between bands are smeared by 0.1 eV, and their lifetimes, which would smooth peaks and dips, are left out.", "A reflectance is a flat surface's at normal incidence, and the colour is that of its mirror reflection in daylight. They and ε are means over polarisations. The film is free-standing and has that mean ε, and the sunlight is AM1.5G. The sphere is far smaller than the wavelength, and a value for a range is a mean over photon energy.", "The lowest plasmon is taken as the first energy at which ε₁ rises through zero with an ε₂ under 2, or under 5 if that zero is sharp. The strongest peak of energy loss can lie far higher. Over 8 eV ε₁ often grazes zero, so the plasmon can be many eV wide, and another zero could have counted. Its energy hasn't been tested against measurement."], "structure": {"cell": {"a": 16.239, "b": 4.296, "c": 9.818, "beta": 124.57}, "sites": [["Y", "2a", 0, 0, 0], ["Y", "4i", 0.3094, 0, 0.3002], ["Ni", "4i", 0.1184, 0, 0.8348], ["Ni", "4i", 0.3342, 0, 0.7245], ["In", "2c", 0, 0, 0.5], ["In", "4i", 0.1639, 0, 0.4221], ["In", "4i", 0.3165, 0, 0.9687], ["In", "4i", 0.4942, 0, 0.7227]], "relaxed_in": "r²SCAN", "starting_structure": "a guess, made by putting other elements into a known structure and scaling its cell"}, "values": {"unscreened_plasma_energy_of_free_electrons_eV": 3.47, "least_unscreened_plasma_energy_over_polarisations_eV": 2.54, "polarisation_of_plasmon_and_onset": "in the direction in which the crystal conducts best", "lowest_plasmon_eV": 12.6, "interband_onset_eV": null, "reflectance_percent": {"450 nm": 46, "550 nm": 50, "633 nm": 61, "650 nm": 62}, "permittivity_at_633_nm": {"ε1": -7.3, "ε2": 15}, "interband_ε2": {"0.5 eV": 84, "0.75 eV": 61, "1 eV": 41, "1.25 eV": 32, "1.5 eV": 27, "2 eV": 14, "3 eV": 13, "5 eV": 8.8}, "plasmonic_quality_−ε1/ε2_at_633_nm": 0.48, "colour_CIELAB": {"L*": 77, "a*": 5, "b*": 6, "C*": 8}, "sunlight_absorbed_by_an_opaque_piece_percent": 39, "daylight_through_a_10_nm_film_percent": 32, "width_of_hyperbolic_range_eV": 0.0, "absorption_of_a_small_sphere_in_water_um2_per_um3": {"400 to 700 nm": 19, "700 to 1350 nm": 4.8}, "mean_interband_ε2_from_800_to_2500_nm": 46}, "ground_state": {"method": "r²SCAN", "program": "dft", "energy_above_hull_meV_per_atom": 54, "magnetic_order": "none"}, "notes_on_the_results": {"notes": ["The free electrons' plasma energy is 3.47 eV (4.7 along b, 2.7 nearly perpendicular to the bc plane and 2.5 at 8° from c). The plasmon is given for light polarised in the direction in which the crystal conducts best. That polarisation's ε₁ first rises through zero at 2.56 eV, but with an ε₂ of 12 that is too damped to count as a plasmon. The lowest zero that is sharp, or has little loss, is the plasmon at 12.60 eV.", "For light polarised in the direction in which the crystal conducts best, the ε₂ of the transitions between bands is already over 1 at 0.3 eV, the lowest energy that is looked at, so no onset is given. A clear window, in which it stays under 1 just above the plasmon, is looked for only where the plasmon lies under 5 eV.", "At 633 nm, depending on the polarisation, the reflectance runs from 59 to 64%, a contrast of 5 points.", "The absorption of a small sphere of it in water has no strong, clear peak between 0.5 and 5 eV, but rises to 60 μm² per μm³ by 5 eV. The sphere's plasmon needs ε₁ near −3.5 and a small ε₂.", "From 2.27 eV to 3.23 eV, ε₁ is negative for one polarisation and positive for another, and that is the widest of several such stretches. But to count as hyperbolic it has to be larger in size than ε₂ in both, and no such range is 0.05 eV wide. Within that stretch it comes nearest at 2.48 eV, where ε is −2.8 + 11i at 22° from a and 2.3 + 14i at 57° from c."]}, "run_times": {"this_property": ["r²SCAN single point with independent-particle optics (14 atoms, 240 k-points, 216 bands, k·p interpolation between the k-points): 1.7 min on 16 vCPUs (Intel Xeon)."]}}